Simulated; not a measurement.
{"formula": "Na2TlFeF6", "space_group": "R3", "property": "band gap", "method": {"name": "HSE06, without phonons or spin–orbit coupling, but for the values that name the coupling", "program": "dft", "known_error": "In our tests on 44 magnetic insulators of 3d metals, HSE06 missed the measured gap, mostly an edge of absorption, by 0.7 eV on average, and was usually too wide."}, "notes": ["Whether the gap is direct is judged in the zone of the magnetic cell, which is twice as large as the crystal's primitive cell and folds its bands.", "Excitations within a partly filled d shell can absorb light far below this gap.", "That is with the moments along c, and is only an estimate, since a magnet's band edges may be other states in the two methods.", "The remaining notes are on the crystal's structure and ground state.", "r²SCAN+U can choose the wrong magnetic order, or give one to a crystal that really has none."], "caution": "The crystal's structure or ground state is in some doubt; see the notes after the results.", "structure": {"cell": {"a": 5.758, "c": 15.728}, "sites": [["Na", "3a", 0, 0, 0], ["Na", "3a", 0, 0, 0.4776], ["Tl", "3a", 0, 0, 0.2115], ["Fe", "3a", 0, 0, 0.6776], ["F", "9b", 0.0438, 0.5994, 0.2638], ["F", "9b", 0.0521, 0.3684, 0.4063]], "relaxed_in": "r²SCAN+U (U = 2.5 eV on Fe)", "starting_structure": "a calculated one from the Alexandria database"}, "values": {"band_gap_eV": 4.18, "gap_type": "direct", "least_direct_gap_eV": 4.18, "band_gap_with_spin_orbit_eV": 4.15, "sizes_of_the_largest_moments_within_atomic_spheres_μB": {"Fe": 4.11}}, "ground_state": {"method": "r²SCAN+U", "program": "dft", "energy_above_hull_meV_per_atom": 55, "band_gap_eV": 3.26, "band_gap_with_spin_orbit_eV": 3.22, "magnetic_order": "antiferromagnetic", "kind_of_order_is_decided_in_this_method": false}, "notes_on_the_results": {"notes": ["The gap with spin–orbit coupling is HSE06's, less the 0.03 eV that the coupling takes from the gap in r²SCAN+U on this structure.", "The remaining notes are on the crystal's structure and ground state.", "The magnetic order is undecided, since the lowest states are too close to rank with confidence.", "The gap depends on the order: in r²SCAN+U and on the same k-points, another state, with a net moment of 5.0 μB per formula unit, has a gap that is 0.14 eV narrower."]}, "run_times": {"this_property": ["HSE06 single point with band energies (20 atoms, 18 k-points, bands at 7 k-points, spin-polarised): 70 s on 16 vCPUs (Intel Xeon)."]}}